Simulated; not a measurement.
{"formula": "ScZr5N6", "space_group": "C2/m", "property": "relaxed structure and formation energy", "method": {"name": "r²SCAN", "program": "dft", "known_error": "On compounds other than oxides and halides in our tests, it missed measured formation enthalpies by 0.06 eV per atom and volumes by 1.6% on average. Its competing phases and elements may have used any of our builds. Put on one zero, their energies agreed within 0.13 meV per atom in nine of ten, but about one magnetic run in fifty ended in another state."}, "notes": ["A learned potential took the relaxation's first steps, and DFT finished it. No distortion of lower symmetry was looked for, except any that an order of spins or orbitals brings, so the crystal may be unstable against one.", "The hull is built from a list of measured and predicted phases of these elements, in the same method. Most of those were relaxed by a learned potential and then loosely by DFT, which in a few left the potential's cell as it was.", "In our tests the cohesive energies of 22 transition metals missed by 0.4 eV per atom on average, and a compound carries its elements' errors in proportion.", "The states at the Fermi level are averaged over about 0.1 eV.", "A label such as Zr1 counts that element's sites, in the structure's order.", "The formation energy is relative to hcp Sc (ferromagnetic in r²SCAN, unlike the real metal; the moments lower that metal by about 40 meV per Sc atom), ω-Zr (lower in r²SCAN than its usual form) and N₂ molecules.", "Our list of phases has no other structure of this formula, so none was compared."], "values": {"formation_energy_eV_per_atom": -1.997, "energy_above_hull_meV_per_atom": 7, "cohesive_energy_eV_per_atom": 7.1, "band_gap_eV": 0.0, "states_at_fermi_level_per_eV_per_atom": 0.28, "unenhanced_sommerfeld_coefficient_mJ_per_K2_per_mol_of_atoms": 0.66, "density_g_per_cm3": 6.79, "volume_Å3_per_atom": 11.93, "magnetic_order": "none", "dimensions_of_bonding": 3, "is_polar": false, "nearest_neighbours_Å": {"Sc–N": 2.25, "Zr–N": 2.27}, "neighbours": {"Sc": "6 N (2 at 2.25 and 4 at 2.27 Å) and 12 Zr (4 at 3.22 and 8 at 3.23 Å) [ScN₆ octahedron]", "Zr1": "6 N (4 at 2.28 and 2 at 2.32 Å), 10 Zr (4 at 3.22, 4 at 3.23 and 2 at 3.25 Å) and 2 Sc at 3.23 Å [ZrN₆ octahedron]", "Zr2": "6 N (2 at 2.28 and 4 at 2.29 Å), 9 Zr (7 at 3.23 and 2 at 3.24 Å) and 3 Sc at 3.23 Å [ZrN₆ octahedron]", "Zr3": "6 N (2 at 2.27, 2 at 2.28 and 2 at 2.32 Å), 10 Zr at 3.19 to 3.25 Å and 2 Sc at 3.22 Å [ZrN₆ octahedron]", "N1": "1 Sc at 2.25 Å and 5 Zr (2 at 2.27, 2 at 2.28 and 1 at 2.32 Å)", "N2": "1 Sc at 2.27 Å and 5 Zr (2 at 2.28, 2 at 2.29 and 1 at 2.32 Å)"}, "lowest_mixture_of_other_formulas": [{"formula": "ZrN", "space_group": "P6_3/mmc", "share_of_atoms": 0.667, "formation_energy_eV_per_atom": -1.953, "structure_is_from": "our own calculations"}, {"formula": "ScZrN2", "space_group": "P4/mmm", "share_of_atoms": 0.333, "formation_energy_eV_per_atom": -2.106, "structure_is_from": "OQMD"}], "energy_above_that_mixture_meV_per_atom": 7}, "structure": {"cell": {"a": 5.598, "b": 9.694, "c": 5.598, "beta": 109.49}, "sites": [["Sc", "2a", 0, 0, 0], ["Zr", "2d", 0, 0.5, 0.5], ["Zr", "4g", 0, 0.3335, 0], ["Zr", "4h", 0, 0.1645, 0.5], ["N", "4i", 0.2472, 0, 0.754], ["N", "8j", 0.2478, 0.1652, 0.2492]], "relaxed_in": "r²SCAN", "before_relaxation": {"source": "a calculated one from the Alexandria database", "space_group": "C2/m", "cell": {"a": 5.628, "b": 9.759, "c": 5.635, "beta": 109.41}, "sites": [["Sc", "2a", 0, 0, 0], ["Zr", "2d", 0, 0.5, 0.5], ["Zr", "4g", 0, 0.3332, 0], ["Zr", "4h", 0, 0.1651, 0.5], ["N", "4i", 0.2466, 0, 0.7541], ["N", "8j", 0.2473, 0.1648, 0.2488]]}}, "notes_on_the_results": {"notes": ["Through its 6 N, Sc shares edges with 12 Zr, and corners with 6 Zr. Through their 6 N, Zr1 and Zr3 each share edges with 2 Sc and 10 Zr, and corners with 2 Sc and 4 Zr (Zr–N–Zr 178 to 179°). Through its 6 N, Zr2 shares edges with 3 Sc and 9 Zr, and corners with 6 Zr (Zr–N–Zr 178 to 179°).", "The ZrN in the mixture lies 16 meV per atom below a measured form, which is in space group Fm-3m (COD 1538058).", "The relaxed crystal is itself among the listed phases, one from Alexandria.", "No lower state came from starting with parallel spins."]}, "run_times": {"relaxation_and_ground_state": ["The learned potential PET-MAD, first guess at the structure, which DFT may not use (12 atoms): 16 s on 4 vCPUs (AMD EPYC).", "r²SCAN single point, 2 runs (12 atoms): 11 s (240 k-points, light settings) and 25 s (4×4×4 k-mesh, spin-polarised) on 4 vCPUs.", "r²SCAN single point, 3 runs (12 atoms): from 6 s (240 k-points, spin-polarised, light settings) to 8 s (600 k-points) on 16 vCPUs (AMD EPYC), summing to 20 s.", "r²SCAN relaxation, 2 runs (12 atoms): 12 s (256 k-points, 6 steps) and 12 s (600 k-points, 4 steps) on 16 vCPUs (AMD EPYC).", "r²SCAN single point with band energies (12 atoms, 288 k-points, bands at 452 k-points): 15 s on 16 vCPUs (AMD EPYC).", "Together these used 19 vCPU-minutes."]}}